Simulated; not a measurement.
{"material": "amorphous BDyO₃ on GaN", "family": "amorphous insulators on GaN and silicon carbide", "design": {"channel": "GaN", "host": "Dy", "guest": "B", "share": 0.5, "nitrogen": 0}, "what": "one cell of amorphous BDyO₃", "formula": "Dy22B22O66", "method": "Quenched from the melt with the learned potential PET-MAD, which also gave the vibrations, and relaxed with its cell in r²SCAN (our DFT code). The gap with vibrations is from one snapshot, so its difference from the gap at rest is noisy. A gap is at Γ. It passes over one filled level for every 20 anions, and up to as many empty ones that are spread over fewer than ten atoms. The optical permittivity is from r²SCAN in VASP.", "check_against_measurements": {"summary": "Barriers for holes were compared with 18 photoemission values from three groups, mostly of simple oxides on GaN. A change of insulator within one group's values was 0.63 eV off, against 1.03 eV for predicting no change, but among the metal oxides alone it was hardly better than predicting no change. Barriers for electrons failed the same check (1.6 eV off, no better than no change), and oxynitrides, the interface's own dipole and the other properties are unchecked.", "properties": {"barrier for holes": {"bar": "missed, with an error in a change of 0.63 eV, where 0.5 was allowed and predicting no change gives 1.03", "least_change_taken_as_resolved": "0.65 eV"}}, "failed": {"barrier for electrons": "an error in a change of 1.63 eV, against a bar of 0.50 and 1.60 for predicting no change"}}, "known_limit": "Against 12 measured cases on GaN and SiC, ten of this method's conduction edges were within about 0.8 eV, as often high as low. MgO's was about 3 eV too low, and that of an oxide of Al and Ti 1.5 eV too high. So a change in the barrier for electrons between insulators was no better than predicting none. Where our DFT code holds a lanthanide's 4f shell in the core, it uses pslibrary's PAW files with an added f projector. That projector was set by agreement with VASP, so a repeat in VASP isn't wholly independent.", "caveats": ["The learned potential treated Dy as Y. DFT has Dy with its 4f shell in the core, so the edges leave out any 4f levels.", "By our own rule, a cell is partly crystallised if its cations' strongest Bragg peak is over half a perfect crystal's. Glassy ones have 0.15 to 0.4 of it, and some lie between.", "The hybrid's gaps of these glasses can miss those of real films by about 2 eV either way. Silica's is 9.9 eV against a measured 8.9 (Afanas'ev and Stesmans, 2000), and MgO's barriers on GaN are 2.3 eV for holes and 0.1 for electrons, against a measured 1.2 and 2.8 (Supardan and colleagues, 2019)."], "quench_ps": 13.8, "partly_crystallised": false, "density_g_cm3": 5.683, "optical_permittivity_zz": 3.116, "gap_ev": {"r2scan": 4.921, "hse06": 6.037, "dielectric_dependent_pbe0": 7.454, "dielectric_dependent_pbe0_with_vibrations": 7.278}, "cations": {"B": {"anions_around": 3.0, "median_bond_angstrom": 1.371}, "Dy": {"anions_around": 6.955, "median_bond_angstrom": 2.321}}, "largest_force_left_ev_angstrom": 0.048, "structure_from_learned_potential": {"lattice_angstrom": [[11.269, 0.0, 0.0], [0.0, 11.269, 0.0], [0.0, 0.0, 11.269]], "sites_fractional": [["O", 0.4174, 0.8411, 0.1964], ["B", 0.5521, 0.3648, 0.3855], ["O", 0.6166, 0.2842, 0.4489], ["O", 0.2079, 0.597, 0.9556], ["B", 0.3951, 0.7265, 0.2221], ["O", 0.6091, 0.9599, 0.8401], ["B", 0.6592, 0.9366, 0.4473], ["O", 0.9592, 0.1188, 0.7829], ["O", 0.7069, 0.9249, 0.5605], ["Dy", 0.5945, 0.9443, 0.2016], ["O", 0.0574, 0.0013, 0.6371], ["Dy", 0.1303, 0.694, 0.0987], ["O", 0.9489, 0.5929, 0.49], ["Dy", 0.7586, 0.4032, 0.896], ["O", 0.7384, 0.5959, 0.4665], ["O", 0.8563, 0.7588, 0.4036], ["O", 0.8533, 0.149, 0.0567], ["Dy", 0.5442, 0.5701, 0.0531], ["B", 0.0724, 0.005, 0.946], ["O", 0.2569, 0.8496, 0.9955], ["O", 0.4224, 0.1249, 0.7791], ["B", 0.8472, 0.6474, 0.4501], ["B", 0.0164, 0.3734, 0.9548], ["O", 0.4208, 0.7812, 0.539], ["Dy", 0.2881, 0.001, 0.1435], ["O", 0.1266, 0.0047, 0.8356], ["O", 0.7082, 0.6298, 0.9373], ["O", 0.3775, 0.8228, 0.8224], ["B", 0.9118, 0.8551, 0.0049], ["Dy", 0.686, 0.4447, 0.5848], ["O", 0.6406, 0.7436, 0.6354], ["O", 0.4351, 0.9587, 0.9756], ["Dy", 0.9466, 0.875, 0.2849], ["O", 0.1859, 0.3666, 0.3134], ["O", 0.0949, 0.7507, 0.3692], ["Dy", 0.7869, 0.0764, 0.8817], ["O", 0.2745, 0.213, 0.4278], ["Dy", 0.034, 0.2222, 0.1375], ["O", 0.9558, 0.5982, 0.9893], ["B", 0.9802, 0.0355, 0.5433], ["O", 0.278, 0.8558, 0.4067], ["B", 0.3037, 0.8023, 0.5153], ["Dy", 0.5277, 0.2535, 0.1113], ["O", 0.459, 0.0377, 0.5912], ["O", 0.8182, 0.4891, 0.7229], ["O", 0.1567, 0.8913, 0.2358], ["O", 0.6424, 0.0468, 0.4018], ["Dy", 0.5075, 0.879, 0.6895], ["B", 0.0465, 0.0438, 0.7512], ["O", 0.2753, 0.5182, 0.6997], ["O", 0.7571, 0.2399, 0.8007], ["O", 0.8449, 0.7958, 0.6608], ["O", 0.2864, 0.669, 0.2174], ["B", 0.4387, 0.1383, 0.6579], ["Dy", 0.9999, 0.42, 0.4017], ["O", 0.4531, 0.082, 0.2233], ["O", 0.9419, 0.2635, 0.2978], ["O", 0.4861, 0.6472, 0.255], ["O", 0.4774, 0.5571, 0.6535], ["O", 0.9302, 0.3989, 0.0493], ["O", 0.9587, 0.9481, 0.9413], ["O", 0.5976, 0.4375, 0.772], ["Dy", 0.8798, 0.6514, 0.8045], ["B", 0.7175, 0.7372, 0.9939], ["O", 0.834, 0.3509, 0.5066], ["O", 0.1133, 0.0564, 0.0435], ["B", 0.3668, 0.2141, 0.8445], ["Dy", 0.2279, 0.6903, 0.7876], ["B", 0.7363, 0.8152, 0.6165], ["O", 0.9628, 0.8095, 0.1006], ["O", 0.8077, 0.0047, 0.2084], ["O", 0.22, 0.7735, 0.5954], ["O", 0.3336, 0.5072, 0.5006], ["O", 0.3968, 0.4464, 0.1068], ["O", 0.7002, 0.1853, 0.2038], ["B", 0.5092, 0.516, 0.7731], ["Dy", 0.0239, 0.7744, 0.5575], ["B", 0.786, 0.1152, 0.1537], ["Dy", 0.9232, 0.2904, 0.6756], ["O", 0.9767, 0.3751, 0.8455], ["O", 0.2851, 0.2859, 0.7906], ["O", 0.6247, 0.8447, 0.3767], ["Dy", 0.791, 0.1943, 0.3966], ["O", 0.4506, 0.5526, 0.8723], ["O", 0.5494, 0.4797, 0.4142], ["O", 0.6413, 0.7722, 0.0784], ["O", 0.6339, 0.4045, 0.0473], ["O", 0.073, 0.344, 0.5636], ["B", 0.9639, 0.5202, 0.0806], ["B", 0.5501, 0.9956, 0.9391], ["B", 0.1798, 0.829, 0.3385], ["Dy", 0.3492, 0.4862, 0.2922], ["O", 0.4754, 0.3205, 0.3002], ["O", 0.0478, 0.7052, 0.7434], ["O", 0.3965, 0.2351, 0.9604], ["O", 0.1226, 0.3382, 0.9996], ["O", 0.2013, 0.1701, 0.2326], ["O", 0.4331, 0.2428, 0.5999], ["B", 0.3607, 0.5357, 0.6147], ["B", 0.2194, 0.2469, 0.3252], ["O", 0.8096, 0.8128, 0.9497], ["O", 0.0155, 0.5442, 0.1862], ["B", 0.3541, 0.8735, 0.9293], ["Dy", 0.4629, 0.144, 0.4161], ["Dy", 0.255, 0.3331, 0.5964], ["Dy", 0.2928, 0.4248, 0.941], ["O", 0.6107, 0.0649, 0.0186], ["Dy", 0.5597, 0.675, 0.4456], ["O", 0.9881, 0.9603, 0.4509], ["O", 0.9057, 0.1278, 0.5479]]}, "structure_after_r2scan": {"lattice_angstrom": [[11.448, -0.168, -0.034], [-0.168, 11.209, -0.139], [-0.034, -0.139, 11.092]], "sites_fractional": [["O", 0.413, 0.8402, 0.2016], ["B", 0.5547, 0.3669, 0.3804], ["O", 0.6201, 0.2873, 0.4416], ["O", 0.1959, 0.5953, 0.9577], ["B", 0.3924, 0.7263, 0.2329], ["O", 0.6124, 0.9606, 0.8366], ["B", 0.6551, 0.9407, 0.4479], ["O", 0.9645, 0.121, 0.7854], ["O", 0.7063, 0.9374, 0.5614], ["Dy", 0.5904, 0.9433, 0.2035], ["O", 0.0509, 0.0007, 0.6309], ["Dy", 0.1372, 0.6949, 0.1101], ["O", 0.9449, 0.5948, 0.4957], ["Dy", 0.7567, 0.4182, 0.9074], ["O", 0.7356, 0.5953, 0.4838], ["O", 0.8505, 0.747, 0.394], ["O", 0.8612, 0.1371, 0.0625], ["Dy", 0.5432, 0.5744, 0.0619], ["B", 0.0732, 0.0009, 0.9425], ["O", 0.2602, 0.847, 0.9918], ["O", 0.4272, 0.1228, 0.7781], ["B", 0.843, 0.643, 0.4549], ["B", 0.0476, 0.3621, 0.942], ["O", 0.4117, 0.779, 0.5352], ["Dy", 0.2878, 0.0009, 0.142], ["O", 0.1253, 0.0015, 0.8299], ["O", 0.689, 0.6398, 0.9253], ["O", 0.3739, 0.8206, 0.8152], ["B", 0.9123, 0.8513, 0.9989], ["Dy", 0.6873, 0.4374, 0.5874], ["O", 0.6371, 0.7572, 0.6379], ["O", 0.442, 0.9536, 0.9755], ["Dy", 0.9377, 0.8647, 0.2777], ["O", 0.1806, 0.3653, 0.3084], ["O", 0.0877, 0.7523, 0.3665], ["Dy", 0.7937, 0.0766, 0.8835], ["O", 0.2824, 0.2276, 0.4279], ["Dy", 0.0384, 0.2201, 0.1389], ["O", 0.9007, 0.5706, 0.9721], ["B", 0.9728, 0.037, 0.539], ["O", 0.2675, 0.8646, 0.4133], ["B", 0.296, 0.8018, 0.5165], ["Dy", 0.5384, 0.2459, 0.1097], ["O", 0.4572, 0.0411, 0.5836], ["O", 0.8255, 0.4804, 0.7269], ["O", 0.1566, 0.8876, 0.2316], ["O", 0.6353, 0.048, 0.3986], ["Dy", 0.5011, 0.8861, 0.6867], ["B", 0.0456, 0.0439, 0.7484], ["O", 0.2795, 0.5222, 0.7104], ["O", 0.7722, 0.2468, 0.8171], ["O", 0.8413, 0.8073, 0.6561], ["O", 0.2844, 0.6667, 0.2342], ["B", 0.4409, 0.1415, 0.6559], ["Dy", 0.0013, 0.4173, 0.4094], ["O", 0.453, 0.0826, 0.2208], ["O", 0.9396, 0.2641, 0.2981], ["O", 0.4829, 0.6499, 0.2634], ["O", 0.4797, 0.5616, 0.66], ["O", 0.9468, 0.3788, 0.0224], ["O", 0.9596, 0.945, 0.9365], ["O", 0.6015, 0.4429, 0.7741], ["Dy", 0.8657, 0.6581, 0.7946], ["B", 0.7088, 0.7428, 0.9904], ["O", 0.8376, 0.3518, 0.5102], ["O", 0.1158, 0.0519, 0.0428], ["B", 0.374, 0.2121, 0.8477], ["Dy", 0.2138, 0.6937, 0.7922], ["B", 0.7332, 0.829, 0.6173], ["O", 0.967, 0.798, 0.088], ["O", 0.8029, 0.9957, 0.2112], ["O", 0.2136, 0.7686, 0.5962], ["O", 0.3342, 0.5085, 0.5078], ["O", 0.3915, 0.4584, 0.1073], ["O", 0.7064, 0.1796, 0.2039], ["B", 0.5135, 0.519, 0.7786], ["Dy", 0.0202, 0.7819, 0.5579], ["B", 0.7895, 0.1062, 0.1566], ["Dy", 0.9288, 0.2978, 0.6845], ["O", 0.0438, 0.3811, 0.8259], ["O", 0.2946, 0.282, 0.7932], ["O", 0.6226, 0.8426, 0.38], ["Dy", 0.792, 0.1933, 0.3979], ["O", 0.4548, 0.5501, 0.8801], ["O", 0.5477, 0.4802, 0.4174], ["O", 0.6405, 0.7763, 0.0833], ["O", 0.6346, 0.4114, 0.0586], ["O", 0.0769, 0.3403, 0.5618], ["B", 0.9552, 0.5068, 0.0564], ["B", 0.5549, 0.9942, 0.938], ["B", 0.1739, 0.8325, 0.3393], ["Dy", 0.3502, 0.4823, 0.296], ["O", 0.4793, 0.3214, 0.2923], ["O", 0.0365, 0.7138, 0.7474], ["O", 0.4036, 0.2327, 0.9651], ["O", 0.1405, 0.3252, 0.0078], ["O", 0.1994, 0.1625, 0.2388], ["O", 0.4377, 0.2478, 0.6024], ["B", 0.3632, 0.54, 0.6235], ["B", 0.2193, 0.2489, 0.326], ["O", 0.8039, 0.8172, 0.95], ["O", 0.0138, 0.5443, 0.1561], ["B", 0.3572, 0.8707, 0.9261], ["Dy", 0.463, 0.149, 0.4132], ["Dy", 0.2559, 0.3353, 0.6045], ["Dy", 0.2937, 0.4299, 0.9386], ["O", 0.6151, 0.0656, 0.0198], ["Dy", 0.5583, 0.6736, 0.4568], ["O", 0.9758, 0.9614, 0.4425], ["O", 0.9033, 0.13, 0.5501]]}, "run_times": ["r²SCAN and HSE06 on the channel's crystal in our DFT code (4 atoms): 11 s on 16 vCPUs (Intel Xeon).", "melt, quench and vibrations of the glass with PET-MAD, 6 runs (110 atoms): 1,950 to 2,442 s each on 4 vCPUs (AMD EPYC).", "r²SCAN relaxation of the glass in our DFT code, 6 runs (110 atoms): 220 to 548 s each on 16 vCPUs (Intel Xeon).", "levels of the glass in our DFT code, once with HSE06 and twice with dielectric-dependent PBE0, 6 runs (110 atoms): 208 to 405 s each on 16 vCPUs (AMD EPYC, Intel Xeon).", "melt and quench of the insulator on the channel with PET-MAD, 10 runs (292 atoms): 852 to 3,991 s each on 16 vCPUs (AMD EPYC, Intel Xeon).", "r²SCAN relaxation of the stack in our DFT code, 10 runs (382 atoms): 375 to 1,907 s each on 16 vCPUs (AMD EPYC, Intel Xeon)."]}